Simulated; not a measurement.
{"formula": "Sr2IrSn8", "space_group": "P4/mmm", "property": "Mössbauer parameters", "of": {"nucleus": "193Ir"}, "method": {"name": "r²SCAN", "program": "dft", "known_error": "These runs use's own PAW data, which differ from the ground state's."}, "notes": ["Spin–orbit coupling is left out, which can move the gradients at and beside Ir and Sn. In our tests it moved some heavy elements' by next to nothing, and Bi's in Bi₂Se₃ by over half.", "The remaining notes are on the crystal's structure and ground state.", "r²SCAN puts grey tin, the reference for Sn, about 0.1 eV per atom too far below white tin, the metal (against the real difference in Mehl et al., arXiv:2010.07168). So a metal's formation energy can be about 0.1 eV too high for each Sn atom, as our fit to measured intermetallics also finds, with a wide scatter. That changes its energy above the hull only where elemental Sn is a competing phase."], "structure": {"cell": {"a": 4.769, "c": 12.734}, "sites": [["Sr", "2g", 0, 0, 0.3046], ["Ir", "1a", 0, 0, 0], ["Sn", "2e", 0, 0.5, 0.5], ["Sn", "2h", 0.5, 0.5, 0.302], ["Sn", "4i", 0, 0.5, 0.1176]], "relaxed_in": "r²SCAN", "starting_structure": "a calculated one from the Alexandria database"}, "values": {"sites": {"Ir": {"isomer_shift_mm_per_s": -0.96, "quadrupole_splitting_mm_per_s": 0.43, "Vzz_1e21_V_per_m2": 2.8, "asymmetry": 0, "Vzz_axis": "along c"}}}, "ground_state": {"method": "r²SCAN", "program": "dft", "energy_above_hull_meV_per_atom": 93, "magnetic_order": "none"}, "notes_on_the_results": {"notes": ["The parameters are for atoms at rest. Velocities are for the γ ray of 73 keV. The splitting has the sign of eQVzz, for the ground level's tabulated quadrupole moment Q of +751 mb (Stone, IAEA, INDC(NDS)-0833, 2021).", "At Ir, a coarser mesh of k-points changes the quadrupole splitting by 0.10 mm/s.", "By Löwdin's projections in the DFT code, Ir's d orbitals hold 8.20 electrons, and dxy + dx²−y² − (dxz + dyz)/2 − dz² is −0.07, with z along the axis of Vzz. These counts move charge from anions to cations, so they compare only between sites with like neighbours, and to about 0.03 electron. A positive imbalance makes Vzz more positive, but uneven p orbitals, which aren't counted, often outweigh it.", "The isomer shift is against Ir metal, from the density at the nucleus by a straight line that is fitted to the measured shifts of 7 sites. So few sites make the known error itself unsure, and five of them are complex ions, which we calculated in salts of our own choice."]}, "run_times": {"this_property": ["r²SCAN single point with electric field gradients (11 atoms, 845 k-points): 1.9 min on 4 vCPUs (Intel Xeon).", "r²SCAN single point with electric field gradients on a coarser k-mesh as a check (11 atoms, 324 k-points): 19 s on 4 vCPUs (Intel Xeon).", "r²SCAN single point (11 atoms, 324 k-points): 24 s on 4 vCPUs (AMD EPYC).", "Together these used 10 vCPU-minutes."]}}